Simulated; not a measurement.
{"title": "Electromigration: the electrons' wind on dissolved Ag as it jumps into a vacancy of Au", "method": "Plane-wave PAW DFT, at 570 eV with a Fermi–Dirac smearing of 0.1 eV and no spin–orbit coupling, in a cell of 64 sites at the cold lattice. r²SCAN relaxed this named jump's ends, from shaken starts, and its path, by a nudged elastic band of five images, and searched its start and top for lower electronic states. Other routes through the crystal weren't searched here. On a spline through that band, and with no further relaxation, 11 images (half of them by symmetry) gave self-consistent Hamiltonians on 4×4×4 k-points, which the program projected on s, p and d orbitals on 2×2×2. The highest energy is that of a parabola through the top three. The wind is from our own script, and not from that program. It sets each Hamiltonian into the infinite crystal, solves for the scattered waves at the Fermi level (broadened by 0.06 eV) to all orders, fills them as a current would with one relaxation time for all, and sums their work on the atom and its yielding neighbours. Between images it interpolates the Hamiltonians by a cubic, and takes more points of that wherever the force peaks. PBEsol, RPBE and LAK take the same path, scaled to each one's own volume of the crystal, and start from the same spin state. This is a jump in the bulk, whereas atoms in a thin line mostly move along its boundaries and faces. LAK's energies aren't given.", "our tests": "From cells of 64 sites to ones of 108 or 125, r²SCAN's K changed by 1 to 11% for the own atoms of Al, Cu and Mo, by 9 µΩ·cm (over half of a value near zero) for Rh's, and by 40% for Ni in NiAl. From about 100 sites to twice as many, it changed by 7% for that jump and by 4% for one of Al in CuAl2. Twice as many images changed it by 2% or less for Mn in Cu and Nb in Al3Nb, by 3 and 12 µΩ·cm (17% and nearly all, of values near zero) for Ir in IrAl and Rh in RhSi, and by 6 to 48% for Co in Cu, Rh, Ir, W and Co2Si, whose electronic state seems to switch on the way. A band of 11 images changed it by at most 5% in five crooked jumps, and twice the broadening raised Mo's by 11%. On unrelaxed jumps in PBEsol, a rough second route through the program's own linear response gave the force at the top within about 15% in Cu and Al and 35% in Mo. The single relaxation time is untested, and matters most where electrons and holes nearly cancel.", "lab check": "This method missed its lab check. Against 14 firmly measured effective charges times resistivities, nearly all in noble or simple metals, the main method had the wrong sign in 1 (sodium, whose cold cell distorted), and erred by a factor of 1.7 on average, with a wrong sign counted as tenfold. Against 14 less certain ones it had the wrong sign in 4, and the factor was 3.3. In transition metals its sign was wrong in 3 of 4. Most measurements include the direct force, and laboratories differ severalfold. We found none for Ru, Mo, Rh, Ir, W or a compound.", "host": {"formula": "Au", "structure": "fcc", "space group": "Fm-3m (225)", "a, b and c in r²SCAN, Å": [4.124, 4.124, 4.124]}, "jump": {"sites": "from the Au site to another", "length, Å": 2.92, "in units of a, b and c": [0.0, 0.5, 0.5]}, "result": {"about": "K is the current's work over the whole jump, divided by the jump's length, the charge e and the current density. It's negative where the atom is pushed along the electrons' flow, towards the anode, and K over the metal's resistivity is the wind's part of this jump's effective charge Z*. The field's direct force isn't in it. An element's measured Z* combines all the jumps that carry it through the crystal, and a solute's also has the flow of vacancies around it.", "the wind's coefficient K, in µΩ·cm, for a current along the jump": {"r²SCAN": -14, "PBEsol": -17, "RPBE": -16, "LAK": -12}, "K with the Fermi level 0.05 eV lower and higher, in r²SCAN": [-13, -14], "direction": "The direction is uncertain, as a value lies within 20 µΩ·cm of zero or changes sign with the Fermi level.", "the size of its mean force at 10 MA/cm², in r²SCAN, eV/µm": 0.014, "the highest energy over the start, with no current, eV": {"r²SCAN": 0.5, "PBEsol": 0.62, "RPBE": 0.45}, "rates": {"about": "The common logarithm of (kT/h) exp(−E/kT), per second, for this jump once the vacancy is there, with the highest energy as E. The prefactor is assumed, so it may be a power of ten or two off. In our tests, larger cells changed such barriers by up to 7%, or by up to about 2.5 powers of ten at 105 °C.", "105 °C": {"r²SCAN": 6.2, "PBEsol": 4.6, "RPBE": 6.9}, "400 °C": {"r²SCAN": 9.4, "PBEsol": 8.5, "RPBE": 9.8}}}, "along the path, in r²SCAN": {"the atom's progress along the jump at each image, Å": [0.08, 0.3, 0.55, 0.85, 1.15, 1.46, 1.76, 2.07, 2.37, 2.62, 2.84], "energy at each image, eV": [0.0, 0.05, 0.18, 0.34, 0.46, 0.5, 0.46, 0.34, 0.18, 0.05, 0.0], "K in each stretch between images, µΩ·cm": [6, -3, -15, -24, -28, -28, -24, -15, -3, 6], "its nearest atoms in r²SCAN, Å": {"at the start": ["2 Au at 2.85", "2 Au at 2.86", "2 Au at 2.89", "4 Au at 2.94", "1 Au at 2.97"], "at the top": ["4 Au at 2.69", "4 Au at 3.09"]}, "the whole defect's resistivity, µΩ·cm per at.%": {"by our script, with Ziman's formula, along the jump": {"at the start": 1.75, "at the middle image": 2.63}, "at the start, as a mean over directions": {"by that formula": 2.26, "by the program's own solver, in r²SCAN": 2.13}}}, "series": ["The electrons' wind on dissolved Ag in conductors for wiring", "The electrons' wind on atoms that jump 2.92 Å into a vacancy of Au"], "structures, in r²SCAN": {"crystal": {"primitive vectors, Å": [[0.0, 2.0622, 2.0622], [2.0622, 0.0, 2.0622], [2.0622, 2.0622, 0.0]], "atoms, Å": ["Au 0 0 0"], "supercell, in primitive vectors": [[4, 0, 0], [0, 4, 0], [0, 0, 4]]}, "the jump's two sites, Å": [[0.0, 0.0, 0.0], [0.0, 2.0622, 2.0622]], "the atom and its nearest at the start, from its first site": ["Ag -0.001 0.056 0.056", "Au -2.035 0.043 2.059", "Au 2.035 2.058 0.042", "Au 2.033 0.041 2.059", "Au -2.034 2.06 0.039", "Au -0.002 -2.03 2.06", "Au 0.001 2.06 -2.031", "Au 2.054 0.009 -2.04", "Au 2.052 -2.042 0.009", "Au -2.055 -2.043 0.009", "Au -2.054 0.01 -2.044", "Au 0 -2.046 -2.046", "Au 0.001 4.06 0.052", "Au 0 0.052 4.06", "Au -4.118 0.004 0.001", "Au 4.116 0.005 0.007", "Au 0.002 0.003 -4.113", "Au -0.002 -4.114 0.002"], "the atom and its nearest at the top, from its first site": ["Ag 0 1.031 1.031", "Au 2.239 2.089 -0.028", "Au 2.236 -0.03 2.092", "Au -2.239 -0.027 2.09", "Au -2.236 2.092 -0.03", "Au -0.002 -1.911 1.98", "Au 0.002 3.973 0.082", "Au 0.004 1.98 -1.915", "Au -0.004 0.082 3.977", "Au -2.04 -1.989 0.013", "Au 2.04 4.052 2.049", "Au -2.042 2.049 4.052", "Au -2.039 4.054 2.049", "Au 2.042 0.013 -1.99", "Au 2.039 -1.992 0.014", "Au -2.039 0.016 -1.994", "Au 2.039 2.046 4.056", "Au -0.001 4.051 4.051", "Au 0.001 -1.988 -1.989"]}, "run_times": ["r²SCAN relaxation of the perfect crystal (1 atoms): 6 s on 8 vCPUs (AMD EPYC).", "r²SCAN relaxations and nudged elastic band in the DFT code (63 atoms): 2,006 s on 16 vCPUs (AMD EPYC).", "r²SCAN single points along a jump, with their models in local orbitals, in the DFT code (63 atoms): 1,117 s on 16 vCPUs (Intel Xeon 6975P-C).", "PBEsol stresses of the perfect crystal, for its volume, in the DFT code (1 atoms): 8 s on 8 vCPUs (AMD EPYC).", "PBEsol single points along a jump, with their models in local orbitals, in the DFT code (63 atoms): 376 s on 16 vCPUs (AMD EPYC 9R45).", "RPBE stresses of the perfect crystal, for its volume, in the DFT code (1 atoms): 7 s on 8 vCPUs (AMD EPYC).", "RPBE single points along a jump, with their models in local orbitals, in the DFT code (63 atoms): 522 s on 16 vCPUs (AMD EPYC).", "LAK stresses of the perfect crystal, for its volume, in the DFT code (1 atoms): 8 s on 8 vCPUs (AMD EPYC).", "LAK single points along a jump, with their models in local orbitals, in the DFT code (63 atoms): 1,056 s on 16 vCPUs (Intel Xeon 6975P-C).", "r²SCAN residual resistivity in the DFT code (63 atoms): 153 s on 16 vCPUs (AMD EPYC 9755)."]}